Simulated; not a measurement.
{"series": "XPS shifts: perfect cells of amorphous In–Zn oxide (In:Zn = 5:1)", "what_changes": "the cell, or the atom", "about": "These values are gathered from the members' own records, and the series may have further members that aren't given here. A pair of members is compared in the methods that have both. The methods disagree on it if two put it in opposite orders, each by more than any stated margin, and it's otherwise too close to tell if one is within that margin. Signs are counted likewise. A percentage is null where the mean size is within the margin. Agreement between methods doesn't show that they're right.", "quantities": [{"quantity": "the binding energy of O 1s less In 3d's, less the same in crystalline In₂O₃, in eV", "methods_and_checks": ["Plane-wave PAW DFT in VASP 6.6.1, with the potentials In_d, Ga_d_GW, Zn, O and H, at 450 eV, in a periodic amorphous cell of about 72 metal atoms, made self-consistent at the one k-point (¼, ¼, ¼). Each run begins with a rough one in PBEsol, which in a charged cell gives a BRMIX warning, as it starts from neutral atoms. Every run is a single point at a structure that r²SCAN relaxed in our DFT code, in a cell that a learned potential had quenched. r²SCAN and LAK are meta-GGAs, and HSE06 is a screened hybrid. A shift is a core electron's binding energy, as XPS sees it, less its element's mean in the perfect cell. An initial-state shift has no hole, and is that of the depth of r²SCAN's 1s level, for the metals too. A shift with the hole comes from the cost in total energy of taking an electron from one atom's O 1s, In 3d, Ga 2p or Zn 2p shell and out of the cell, while the valence electrons relax, without spin, and the atoms and the other core electrons are held. That cost less the 1s level's depth is set against its mean over eight O, or two atoms of that metal, drawn at random from the perfect cell, and the difference is added to the initial-state shift. So a cell's drawn atoms of one element have the same mean shift in every method, and the methods' agreement on the metals is partly by construction. The crystals were relaxed in r²SCAN in VASP, and then run likewise. In, Ga and Zn count as bonded to O within 2.65, 2.35 and 2.5 Å, and to H within 2.45, 2.2 and 2.25, and H to O within 1.3. An initial-state shift can have the wrong sign beside a defect: in our first 450 or so defects, r²SCAN's hole added 0.4 to 1.0 eV at a hydroxyl, and took 0.3 to 1.0 eV from a metal with trapped electrons, 0.2 ± 0.1 from a hydride's metal and 0.1 ± 0.2 from an O beside a vacancy. Beside a charged defect that was alone, with no free carriers, the shifts would be roughly 0.2 eV higher for each positive charge and lower for each negative one, which can be 100% of them, and that isn't added. The few drawn atoms leave the zero of the shifts with a hole unsure by about 0.04 eV, or 8% of a shift of 0.5 eV. In five defects' cells, a cutoff of 600 eV or four k-points moved r²SCAN's shifts by at most 0.01 eV, or 2% of their mean size. Between gases, such shifts were within about 5% of those of PySCF with all electrons, though each metal had only two or three gases. No larger cell was tried, and no second code has repeated a film. Against hydroxyls' measured O 1s shifts in eight crystalline hydroxides and oxyhydroxides, r²SCAN's were 14% (0.16 eV) off on average, mostly too small, which passes our bar of 25%. LAK's and HSE06's were 12% off. In amorphous InGaZnO₄, ZnGa₂O₄ and ZnAl₂O₄, seven separations of O 1s from a metal's line, less the same in that metal's own oxide, were 92% (0.23 eV) off in r²SCAN, which misses that bar, though the sources themselves scatter by 0.1 to 0.3 eV. The shifts of metal–metal bonds in GaSe and InSe had the right sign and were 33% too small, but are too few for a test. No shift at a vacancy or a hydride was checked."], "members": [{"member": "cell 1", "r²SCAN": -0.11, "LAK": -0.12, "HSE06": -0.11}, {"member": "cell 2", "r²SCAN": -0.16, "LAK": -0.17, "HSE06": -0.18}, {"member": "cell 3", "r²SCAN": -0.13, "LAK": -0.15, "HSE06": -0.15}, {"member": "cell 4", "r²SCAN": -0.19, "LAK": -0.2, "HSE06": -0.19}, {"member": "cell 5", "r²SCAN": -0.12, "LAK": -0.13, "HSE06": -0.13}, {"member": "cell 6", "r²SCAN": -0.2, "LAK": -0.2, "HSE06": -0.2}, {"member": "cell 7", "r²SCAN": -0.12, "LAK": -0.14, "HSE06": -0.14}], "agreement": {"margin": 0.05, "all methods": {"on_each_member's_sign": {"agree": 7, "disagree": 0}, "on_each_pair's_order": {"agree": 5, "disagree": 0, "too_close_to_tell": 16}}, "LAK against r²SCAN": {"on_each_member's_sign": {"agree": 7, "disagree": 0}, "on_each_pair's_order": {"agree": 6, "disagree": 0, "too_close_to_tell": 15}, "mean_difference": -0.0114, "mean_absolute_difference_as_percent_of_the_mean_size": 7.8, "mean_absolute_difference_in_changes_between_members_as_percent_of_their_mean_size": null}, "HSE06 against r²SCAN": {"on_each_member's_sign": {"agree": 7, "disagree": 0}, "on_each_pair's_order": {"agree": 5, "disagree": 0, "too_close_to_tell": 16}, "mean_difference": -0.01, "mean_absolute_difference_as_percent_of_the_mean_size": 6.8, "mean_absolute_difference_in_changes_between_members_as_percent_of_their_mean_size": null}}}, {"quantity": "the binding energy of O 1s less Zn 2p's, less the same in crystalline ZnO, in eV", "methods_and_checks": ["Plane-wave PAW DFT in VASP 6.6.1, with the potentials In_d, Ga_d_GW, Zn, O and H, at 450 eV, in a periodic amorphous cell of about 72 metal atoms, made self-consistent at the one k-point (¼, ¼, ¼). Each run begins with a rough one in PBEsol, which in a charged cell gives a BRMIX warning, as it starts from neutral atoms. Every run is a single point at a structure that r²SCAN relaxed in our DFT code, in a cell that a learned potential had quenched. r²SCAN and LAK are meta-GGAs, and HSE06 is a screened hybrid. A shift is a core electron's binding energy, as XPS sees it, less its element's mean in the perfect cell. An initial-state shift has no hole, and is that of the depth of r²SCAN's 1s level, for the metals too. A shift with the hole comes from the cost in total energy of taking an electron from one atom's O 1s, In 3d, Ga 2p or Zn 2p shell and out of the cell, while the valence electrons relax, without spin, and the atoms and the other core electrons are held. That cost less the 1s level's depth is set against its mean over eight O, or two atoms of that metal, drawn at random from the perfect cell, and the difference is added to the initial-state shift. So a cell's drawn atoms of one element have the same mean shift in every method, and the methods' agreement on the metals is partly by construction. The crystals were relaxed in r²SCAN in VASP, and then run likewise. In, Ga and Zn count as bonded to O within 2.65, 2.35 and 2.5 Å, and to H within 2.45, 2.2 and 2.25, and H to O within 1.3. An initial-state shift can have the wrong sign beside a defect: in our first 450 or so defects, r²SCAN's hole added 0.4 to 1.0 eV at a hydroxyl, and took 0.3 to 1.0 eV from a metal with trapped electrons, 0.2 ± 0.1 from a hydride's metal and 0.1 ± 0.2 from an O beside a vacancy. Beside a charged defect that was alone, with no free carriers, the shifts would be roughly 0.2 eV higher for each positive charge and lower for each negative one, which can be 100% of them, and that isn't added. The few drawn atoms leave the zero of the shifts with a hole unsure by about 0.04 eV, or 8% of a shift of 0.5 eV. In five defects' cells, a cutoff of 600 eV or four k-points moved r²SCAN's shifts by at most 0.01 eV, or 2% of their mean size. Between gases, such shifts were within about 5% of those of PySCF with all electrons, though each metal had only two or three gases. No larger cell was tried, and no second code has repeated a film. Against hydroxyls' measured O 1s shifts in eight crystalline hydroxides and oxyhydroxides, r²SCAN's were 14% (0.16 eV) off on average, mostly too small, which passes our bar of 25%. LAK's and HSE06's were 12% off. In amorphous InGaZnO₄, ZnGa₂O₄ and ZnAl₂O₄, seven separations of O 1s from a metal's line, less the same in that metal's own oxide, were 92% (0.23 eV) off in r²SCAN, which misses that bar, though the sources themselves scatter by 0.1 to 0.3 eV. The shifts of metal–metal bonds in GaSe and InSe had the right sign and were 33% too small, but are too few for a test. No shift at a vacancy or a hydride was checked."], "members": [{"member": "cell 1", "r²SCAN": -0.64, "LAK": -0.62, "HSE06": -0.6}, {"member": "cell 2", "r²SCAN": -0.41, "LAK": -0.35, "HSE06": -0.34}, {"member": "cell 3", "r²SCAN": -0.57, "LAK": -0.56, "HSE06": -0.52}, {"member": "cell 4", "r²SCAN": -0.54, "LAK": -0.53, "HSE06": -0.48}, {"member": "cell 5", "r²SCAN": -0.53, "LAK": -0.52, "HSE06": -0.49}, {"member": "cell 6", "r²SCAN": -0.55, "LAK": -0.52, "HSE06": -0.5}, {"member": "cell 7", "r²SCAN": -0.55, "LAK": -0.55, "HSE06": -0.51}], "agreement": {"margin": 0.05, "all methods": {"on_each_member's_sign": {"agree": 7, "disagree": 0}, "on_each_pair's_order": {"agree": 11, "disagree": 0, "too_close_to_tell": 10}}, "LAK against r²SCAN": {"on_each_member's_sign": {"agree": 7, "disagree": 0}, "on_each_pair's_order": {"agree": 11, "disagree": 0, "too_close_to_tell": 10}, "mean_difference": 0.02, "mean_absolute_difference_as_percent_of_the_mean_size": 3.7, "mean_absolute_difference_in_changes_between_members_as_percent_of_their_mean_size": 29.5}, "HSE06 against r²SCAN": {"on_each_member's_sign": {"agree": 7, "disagree": 0}, "on_each_pair's_order": {"agree": 11, "disagree": 0, "too_close_to_tell": 10}, "mean_difference": 0.05, "mean_absolute_difference_as_percent_of_the_mean_size": 9.2, "mean_absolute_difference_in_changes_between_members_as_percent_of_their_mean_size": 17.9}}}, {"quantity": "the In 3d shift of an atom drawn at random, with the hole, in eV", "methods_and_checks": ["Plane-wave PAW DFT in VASP 6.6.1, with the potentials In_d, Ga_d_GW, Zn, O and H, at 450 eV, in a periodic amorphous cell of about 72 metal atoms, made self-consistent at the one k-point (¼, ¼, ¼). Each run begins with a rough one in PBEsol, which in a charged cell gives a BRMIX warning, as it starts from neutral atoms. Every run is a single point at a structure that r²SCAN relaxed in our DFT code, in a cell that a learned potential had quenched. r²SCAN and LAK are meta-GGAs, and HSE06 is a screened hybrid. A shift is a core electron's binding energy, as XPS sees it, less its element's mean in the perfect cell. An initial-state shift has no hole, and is that of the depth of r²SCAN's 1s level, for the metals too. A shift with the hole comes from the cost in total energy of taking an electron from one atom's O 1s, In 3d, Ga 2p or Zn 2p shell and out of the cell, while the valence electrons relax, without spin, and the atoms and the other core electrons are held. That cost less the 1s level's depth is set against its mean over eight O, or two atoms of that metal, drawn at random from the perfect cell, and the difference is added to the initial-state shift. So a cell's drawn atoms of one element have the same mean shift in every method, and the methods' agreement on the metals is partly by construction. The crystals were relaxed in r²SCAN in VASP, and then run likewise. In, Ga and Zn count as bonded to O within 2.65, 2.35 and 2.5 Å, and to H within 2.45, 2.2 and 2.25, and H to O within 1.3. An initial-state shift can have the wrong sign beside a defect: in our first 450 or so defects, r²SCAN's hole added 0.4 to 1.0 eV at a hydroxyl, and took 0.3 to 1.0 eV from a metal with trapped electrons, 0.2 ± 0.1 from a hydride's metal and 0.1 ± 0.2 from an O beside a vacancy. Beside a charged defect that was alone, with no free carriers, the shifts would be roughly 0.2 eV higher for each positive charge and lower for each negative one, which can be 100% of them, and that isn't added. The few drawn atoms leave the zero of the shifts with a hole unsure by about 0.04 eV, or 8% of a shift of 0.5 eV. In five defects' cells, a cutoff of 600 eV or four k-points moved r²SCAN's shifts by at most 0.01 eV, or 2% of their mean size. Between gases, such shifts were within about 5% of those of PySCF with all electrons, though each metal had only two or three gases. No larger cell was tried, and no second code has repeated a film. Against hydroxyls' measured O 1s shifts in eight crystalline hydroxides and oxyhydroxides, r²SCAN's were 14% (0.16 eV) off on average, mostly too small, which passes our bar of 25%. LAK's and HSE06's were 12% off. In amorphous InGaZnO₄, ZnGa₂O₄ and ZnAl₂O₄, seven separations of O 1s from a metal's line, less the same in that metal's own oxide, were 92% (0.23 eV) off in r²SCAN, which misses that bar, though the sources themselves scatter by 0.1 to 0.3 eV. The shifts of metal–metal bonds in GaSe and InSe had the right sign and were 33% too small, but are too few for a test. No shift at a vacancy or a hydride was checked."], "members": [{"member": "cell 1, In 55 (6 O)", "r²SCAN": 0.32, "LAK": 0.33, "HSE06": 0.32}, {"member": "cell 1, In 9 (6 O)", "r²SCAN": 0.03, "LAK": 0.02, "HSE06": 0.03}, {"member": "cell 2, In 11 (6 O)", "r²SCAN": -0.01, "LAK": 0.0, "HSE06": -0.02}, {"member": "cell 2, In 30 (5 O)", "r²SCAN": 0.04, "LAK": 0.03, "HSE06": 0.05}, {"member": "cell 3, In 27 (6 O)", "r²SCAN": -0.13, "LAK": -0.1, "HSE06": -0.14}, {"member": "cell 3, In 6 (5 O)", "r²SCAN": -0.11, "LAK": -0.14, "HSE06": -0.1}, {"member": "cell 4, In 30 (6 O)", "r²SCAN": -0.43, "LAK": -0.45, "HSE06": -0.43}, {"member": "cell 4, In 50 (6 O)", "r²SCAN": 0.08, "LAK": 0.11, "HSE06": 0.08}, {"member": "cell 5, In 14 (6 O)", "r²SCAN": -0.04, "LAK": -0.04, "HSE06": -0.04}, {"member": "cell 5, In 58 (6 O)", "r²SCAN": 0.03, "LAK": 0.03, "HSE06": 0.03}, {"member": "cell 6, In 34 (6 O)", "r²SCAN": -0.34, "LAK": -0.34, "HSE06": -0.34}, {"member": "cell 6, In 55 (6 O)", "r²SCAN": -0.39, "LAK": -0.38, "HSE06": -0.39}, {"member": "cell 7, In 34 (5 O)", "r²SCAN": 0.28, "LAK": 0.28, "HSE06": 0.31}, {"member": "cell 7, In 40 (6 O)", "r²SCAN": -0.31, "LAK": -0.31, "HSE06": -0.34}], "agreement": {"margin": 0.05, "all methods": {"on_each_member's_sign": {"agree": 9, "disagree": 0, "too_close_to_tell": 5}, "on_each_pair's_order": {"agree": 75, "disagree": 0, "too_close_to_tell": 16}}, "LAK against r²SCAN": {"on_each_member's_sign": {"agree": 9, "disagree": 0, "too_close_to_tell": 5}, "on_each_pair's_order": {"agree": 76, "disagree": 0, "too_close_to_tell": 15}, "mean_difference": 0.00143, "mean_absolute_difference_as_percent_of_the_mean_size": 6.3, "mean_absolute_difference_in_changes_between_members_as_percent_of_their_mean_size": 6.9}, "HSE06 against r²SCAN": {"on_each_member's_sign": {"agree": 9, "disagree": 0, "too_close_to_tell": 5}, "on_each_pair's_order": {"agree": 75, "disagree": 0, "too_close_to_tell": 16}, "mean_difference": 0.0, "mean_absolute_difference_as_percent_of_the_mean_size": 3.9, "mean_absolute_difference_in_changes_between_members_as_percent_of_their_mean_size": 4.8}}}, {"quantity": "the O 1s shift of an atom drawn at random, with the hole, in eV", "methods_and_checks": ["Plane-wave PAW DFT in VASP 6.6.1, with the potentials In_d, Ga_d_GW, Zn, O and H, at 450 eV, in a periodic amorphous cell of about 72 metal atoms, made self-consistent at the one k-point (¼, ¼, ¼). Each run begins with a rough one in PBEsol, which in a charged cell gives a BRMIX warning, as it starts from neutral atoms. Every run is a single point at a structure that r²SCAN relaxed in our DFT code, in a cell that a learned potential had quenched. r²SCAN and LAK are meta-GGAs, and HSE06 is a screened hybrid. A shift is a core electron's binding energy, as XPS sees it, less its element's mean in the perfect cell. An initial-state shift has no hole, and is that of the depth of r²SCAN's 1s level, for the metals too. A shift with the hole comes from the cost in total energy of taking an electron from one atom's O 1s, In 3d, Ga 2p or Zn 2p shell and out of the cell, while the valence electrons relax, without spin, and the atoms and the other core electrons are held. That cost less the 1s level's depth is set against its mean over eight O, or two atoms of that metal, drawn at random from the perfect cell, and the difference is added to the initial-state shift. So a cell's drawn atoms of one element have the same mean shift in every method, and the methods' agreement on the metals is partly by construction. The crystals were relaxed in r²SCAN in VASP, and then run likewise. In, Ga and Zn count as bonded to O within 2.65, 2.35 and 2.5 Å, and to H within 2.45, 2.2 and 2.25, and H to O within 1.3. An initial-state shift can have the wrong sign beside a defect: in our first 450 or so defects, r²SCAN's hole added 0.4 to 1.0 eV at a hydroxyl, and took 0.3 to 1.0 eV from a metal with trapped electrons, 0.2 ± 0.1 from a hydride's metal and 0.1 ± 0.2 from an O beside a vacancy. Beside a charged defect that was alone, with no free carriers, the shifts would be roughly 0.2 eV higher for each positive charge and lower for each negative one, which can be 100% of them, and that isn't added. The few drawn atoms leave the zero of the shifts with a hole unsure by about 0.04 eV, or 8% of a shift of 0.5 eV. In five defects' cells, a cutoff of 600 eV or four k-points moved r²SCAN's shifts by at most 0.01 eV, or 2% of their mean size. Between gases, such shifts were within about 5% of those of PySCF with all electrons, though each metal had only two or three gases. No larger cell was tried, and no second code has repeated a film. Against hydroxyls' measured O 1s shifts in eight crystalline hydroxides and oxyhydroxides, r²SCAN's were 14% (0.16 eV) off on average, mostly too small, which passes our bar of 25%. LAK's and HSE06's were 12% off. In amorphous InGaZnO₄, ZnGa₂O₄ and ZnAl₂O₄, seven separations of O 1s from a metal's line, less the same in that metal's own oxide, were 92% (0.23 eV) off in r²SCAN, which misses that bar, though the sources themselves scatter by 0.1 to 0.3 eV. The shifts of metal–metal bonds in GaSe and InSe had the right sign and were 33% too small, but are too few for a test. No shift at a vacancy or a hydride was checked."], "members": [{"member": "cell 1, O 107 (In3)", "r²SCAN": -0.09, "LAK": -0.09, "HSE06": -0.11}, {"member": "cell 1, O 108 (In4)", "r²SCAN": 0.28, "LAK": 0.29, "HSE06": 0.29}, {"member": "cell 1, O 125 (In4)", "r²SCAN": 0.28, "LAK": 0.28, "HSE06": 0.29}, {"member": "cell 1, O 143 (In4)", "r²SCAN": 0.25, "LAK": 0.26, "HSE06": 0.26}, {"member": "cell 1, O 164 (In3)", "r²SCAN": 0.31, "LAK": 0.33, "HSE06": 0.31}, {"member": "cell 1, O 165 (In3)", "r²SCAN": -0.34, "LAK": -0.36, "HSE06": -0.34}, {"member": "cell 1, O 75 (In3Zn)", "r²SCAN": 0.49, "LAK": 0.5, "HSE06": 0.5}, {"member": "cell 1, O 90 (In3Zn)", "r²SCAN": 0.11, "LAK": 0.09, "HSE06": 0.08}, {"member": "cell 2, O 105 (In3Zn)", "r²SCAN": -0.4, "LAK": -0.43, "HSE06": -0.41}, {"member": "cell 2, O 112 (In3)", "r²SCAN": -0.21, "LAK": -0.21, "HSE06": -0.21}, {"member": "cell 2, O 125 (In2Zn)", "r²SCAN": -0.64, "LAK": -0.66, "HSE06": -0.69}, {"member": "cell 2, O 126 (In3)", "r²SCAN": -0.22, "LAK": -0.2, "HSE06": -0.21}, {"member": "cell 2, O 142 (In3)", "r²SCAN": -0.22, "LAK": -0.22, "HSE06": -0.22}, {"member": "cell 2, O 150 (In4)", "r²SCAN": 0.47, "LAK": 0.49, "HSE06": 0.5}, {"member": "cell 2, O 75 (In3Zn)", "r²SCAN": 0.07, "LAK": 0.04, "HSE06": 0.07}, {"member": "cell 2, O 93 (In4)", "r²SCAN": 0.53, "LAK": 0.58, "HSE06": 0.56}, {"member": "cell 3, O 100 (In3Zn)", "r²SCAN": 0.08, "LAK": 0.06, "HSE06": 0.07}, {"member": "cell 3, O 113 (In3Zn)", "r²SCAN": -0.11, "LAK": -0.12, "HSE06": -0.11}, {"member": "cell 3, O 125 (In4)", "r²SCAN": -0.09, "LAK": -0.08, "HSE06": -0.08}, {"member": "cell 3, O 126 (In4)", "r²SCAN": 0.11, "LAK": 0.13, "HSE06": 0.11}, {"member": "cell 3, O 131 (In3)", "r²SCAN": -0.32, "LAK": -0.33, "HSE06": -0.31}, {"member": "cell 3, O 140 (In2Zn2)", "r²SCAN": -0.2, "LAK": -0.2, "HSE06": -0.22}, {"member": "cell 3, O 149 (In3)", "r²SCAN": -0.1, "LAK": -0.08, "HSE06": -0.09}, {"member": "cell 3, O 159 (In3)", "r²SCAN": -0.48, "LAK": -0.49, "HSE06": -0.5}, {"member": "cell 4, O 100 (In4)", "r²SCAN": 0.04, "LAK": 0.04, "HSE06": 0.03}, {"member": "cell 4, O 104 (In3Zn)", "r²SCAN": 0.36, "LAK": 0.38, "HSE06": 0.38}, {"member": "cell 4, O 116 (In3)", "r²SCAN": 0.24, "LAK": 0.26, "HSE06": 0.26}, {"member": "cell 4, O 153 (In3Zn)", "r²SCAN": -0.19, "LAK": -0.2, "HSE06": -0.2}, {"member": "cell 4, O 81 (In3)", "r²SCAN": -0.78, "LAK": -0.77, "HSE06": -0.82}, {"member": "cell 4, O 83 (In4)", "r²SCAN": 0.02, "LAK": 0.0, "HSE06": 0.02}, {"member": "cell 4, O 85 (In3Zn)", "r²SCAN": 0.41, "LAK": 0.4, "HSE06": 0.44}, {"member": "cell 4, O 87 (In4)", "r²SCAN": -0.24, "LAK": -0.25, "HSE06": -0.26}, {"member": "cell 5, O 119 (In3)", "r²SCAN": -0.44, "LAK": -0.46, "HSE06": -0.45}, {"member": "cell 5, O 126 (In3)", "r²SCAN": -0.04, "LAK": -0.03, "HSE06": -0.03}, {"member": "cell 5, O 128 (In3Zn)", "r²SCAN": 0.31, "LAK": 0.32, "HSE06": 0.31}, {"member": "cell 5, O 146 (In3)", "r²SCAN": -0.37, "LAK": -0.35, "HSE06": -0.37}, {"member": "cell 5, O 149 (In2Zn2)", "r²SCAN": 0.12, "LAK": 0.08, "HSE06": 0.08}, {"member": "cell 5, O 152 (In4)", "r²SCAN": 0.21, "LAK": 0.22, "HSE06": 0.22}, {"member": "cell 5, O 173 (In4)", "r²SCAN": 0.05, "LAK": 0.05, "HSE06": 0.06}, {"member": "cell 5, O 94 (In4)", "r²SCAN": 0.21, "LAK": 0.21, "HSE06": 0.22}, {"member": "cell 6, O 108 (In3)", "r²SCAN": 0.17, "LAK": 0.19, "HSE06": 0.18}, {"member": "cell 6, O 117 (In4)", "r²SCAN": -0.08, "LAK": -0.09, "HSE06": -0.08}, {"member": "cell 6, O 135 (In3)", "r²SCAN": -0.16, "LAK": -0.15, "HSE06": -0.15}, {"member": "cell 6, O 149 (In4)", "r²SCAN": 0.0, "LAK": 0.0, "HSE06": -0.01}, {"member": "cell 6, O 89 (In3Zn)", "r²SCAN": -0.44, "LAK": -0.47, "HSE06": -0.47}, {"member": "cell 6, O 91 (In3Zn)", "r²SCAN": 0.57, "LAK": 0.58, "HSE06": 0.58}, {"member": "cell 6, O 95 (In2Zn)", "r²SCAN": -0.22, "LAK": -0.22, "HSE06": -0.24}, {"member": "cell 6, O 98 (In3Zn)", "r²SCAN": 0.01, "LAK": 0.0, "HSE06": 0.01}, {"member": "cell 7, O 112 (In3)", "r²SCAN": 0.14, "LAK": 0.19, "HSE06": 0.17}, {"member": "cell 7, O 119 (In3Zn)", "r²SCAN": 0.0, "LAK": -0.03, "HSE06": 0.0}, {"member": "cell 7, O 127 (In4)", "r²SCAN": 0.36, "LAK": 0.35, "HSE06": 0.38}, {"member": "cell 7, O 128 (In3Zn)", "r²SCAN": -0.44, "LAK": -0.45, "HSE06": -0.45}, {"member": "cell 7, O 144 (In2Zn2)", "r²SCAN": -0.16, "LAK": -0.17, "HSE06": -0.2}, {"member": "cell 7, O 81 (In3Zn)", "r²SCAN": -0.28, "LAK": -0.28, "HSE06": -0.28}, {"member": "cell 7, O 89 (In4)", "r²SCAN": 0.12, "LAK": 0.14, "HSE06": 0.12}, {"member": "cell 7, O 92 (In4)", "r²SCAN": -0.05, "LAK": -0.06, "HSE06": -0.05}], "agreement": {"margin": 0.05, "all methods": {"on_each_member's_sign": {"agree": 47, "disagree": 0, "too_close_to_tell": 9}, "on_each_pair's_order": {"agree": 1377, "disagree": 0, "too_close_to_tell": 163}}, "LAK against r²SCAN": {"on_each_member's_sign": {"agree": 47, "disagree": 0, "too_close_to_tell": 9}, "on_each_pair's_order": {"agree": 1386, "disagree": 0, "too_close_to_tell": 154}, "mean_difference": 0.0, "mean_absolute_difference_as_percent_of_the_mean_size": 5.9, "mean_absolute_difference_in_changes_between_members_as_percent_of_their_mean_size": 5.9}, "HSE06 against r²SCAN": {"on_each_member's_sign": {"agree": 48, "disagree": 0, "too_close_to_tell": 8}, "on_each_pair's_order": {"agree": 1383, "disagree": 0, "too_close_to_tell": 157}, "mean_difference": -0.00125, "mean_absolute_difference_as_percent_of_the_mean_size": 5.4, "mean_absolute_difference_in_changes_between_members_as_percent_of_their_mean_size": 5.7}}}, {"quantity": "the Zn 2p shift of an atom drawn at random, with the hole, in eV", "methods_and_checks": ["Plane-wave PAW DFT in VASP 6.6.1, with the potentials In_d, Ga_d_GW, Zn, O and H, at 450 eV, in a periodic amorphous cell of about 72 metal atoms, made self-consistent at the one k-point (¼, ¼, ¼). Each run begins with a rough one in PBEsol, which in a charged cell gives a BRMIX warning, as it starts from neutral atoms. Every run is a single point at a structure that r²SCAN relaxed in our DFT code, in a cell that a learned potential had quenched. r²SCAN and LAK are meta-GGAs, and HSE06 is a screened hybrid. A shift is a core electron's binding energy, as XPS sees it, less its element's mean in the perfect cell. An initial-state shift has no hole, and is that of the depth of r²SCAN's 1s level, for the metals too. A shift with the hole comes from the cost in total energy of taking an electron from one atom's O 1s, In 3d, Ga 2p or Zn 2p shell and out of the cell, while the valence electrons relax, without spin, and the atoms and the other core electrons are held. That cost less the 1s level's depth is set against its mean over eight O, or two atoms of that metal, drawn at random from the perfect cell, and the difference is added to the initial-state shift. So a cell's drawn atoms of one element have the same mean shift in every method, and the methods' agreement on the metals is partly by construction. The crystals were relaxed in r²SCAN in VASP, and then run likewise. In, Ga and Zn count as bonded to O within 2.65, 2.35 and 2.5 Å, and to H within 2.45, 2.2 and 2.25, and H to O within 1.3. An initial-state shift can have the wrong sign beside a defect: in our first 450 or so defects, r²SCAN's hole added 0.4 to 1.0 eV at a hydroxyl, and took 0.3 to 1.0 eV from a metal with trapped electrons, 0.2 ± 0.1 from a hydride's metal and 0.1 ± 0.2 from an O beside a vacancy. Beside a charged defect that was alone, with no free carriers, the shifts would be roughly 0.2 eV higher for each positive charge and lower for each negative one, which can be 100% of them, and that isn't added. The few drawn atoms leave the zero of the shifts with a hole unsure by about 0.04 eV, or 8% of a shift of 0.5 eV. In five defects' cells, a cutoff of 600 eV or four k-points moved r²SCAN's shifts by at most 0.01 eV, or 2% of their mean size. Between gases, such shifts were within about 5% of those of PySCF with all electrons, though each metal had only two or three gases. No larger cell was tried, and no second code has repeated a film. Against hydroxyls' measured O 1s shifts in eight crystalline hydroxides and oxyhydroxides, r²SCAN's were 14% (0.16 eV) off on average, mostly too small, which passes our bar of 25%. LAK's and HSE06's were 12% off. In amorphous InGaZnO₄, ZnGa₂O₄ and ZnAl₂O₄, seven separations of O 1s from a metal's line, less the same in that metal's own oxide, were 92% (0.23 eV) off in r²SCAN, which misses that bar, though the sources themselves scatter by 0.1 to 0.3 eV. The shifts of metal–metal bonds in GaSe and InSe had the right sign and were 33% too small, but are too few for a test. No shift at a vacancy or a hydride was checked."], "members": [{"member": "cell 1, Zn 61 (4 O)", "r²SCAN": 0.2, "LAK": 0.22, "HSE06": 0.2}, {"member": "cell 1, Zn 69 (4 O)", "r²SCAN": 0.16, "LAK": 0.14, "HSE06": 0.16}, {"member": "cell 2, Zn 61 (4 O)", "r²SCAN": -0.31, "LAK": -0.31, "HSE06": -0.32}, {"member": "cell 2, Zn 69 (4 O)", "r²SCAN": -0.01, "LAK": -0.01, "HSE06": 0.0}, {"member": "cell 3, Zn 68 (5 O)", "r²SCAN": 0.16, "LAK": 0.18, "HSE06": 0.17}, {"member": "cell 3, Zn 70 (4 O)", "r²SCAN": -0.13, "LAK": -0.16, "HSE06": -0.14}, {"member": "cell 4, Zn 61 (4 O)", "r²SCAN": -0.01, "LAK": -0.04, "HSE06": -0.02}, {"member": "cell 4, Zn 71 (5 O)", "r²SCAN": 0.29, "LAK": 0.32, "HSE06": 0.3}, {"member": "cell 5, Zn 61 (4 O)", "r²SCAN": 0.46, "LAK": 0.5, "HSE06": 0.48}, {"member": "cell 5, Zn 71 (4 O)", "r²SCAN": -0.15, "LAK": -0.19, "HSE06": -0.17}, {"member": "cell 6, Zn 69 (4 O)", "r²SCAN": -0.11, "LAK": -0.09, "HSE06": -0.12}, {"member": "cell 6, Zn 70 (4 O)", "r²SCAN": -0.17, "LAK": -0.19, "HSE06": -0.16}, {"member": "cell 7, Zn 69 (4 O)", "r²SCAN": 0.21, "LAK": 0.21, "HSE06": 0.22}, {"member": "cell 7, Zn 71 (4 O)", "r²SCAN": 0.02, "LAK": 0.02, "HSE06": 0.01}], "agreement": {"margin": 0.05, "all methods": {"on_each_member's_sign": {"agree": 11, "disagree": 0, "too_close_to_tell": 3}, "on_each_pair's_order": {"agree": 75, "disagree": 0, "too_close_to_tell": 16}}, "LAK against r²SCAN": {"on_each_member's_sign": {"agree": 11, "disagree": 0, "too_close_to_tell": 3}, "on_each_pair's_order": {"agree": 76, "disagree": 0, "too_close_to_tell": 15}, "mean_difference": -0.000714, "mean_absolute_difference_as_percent_of_the_mean_size": 11.3, "mean_absolute_difference_in_changes_between_members_as_percent_of_their_mean_size": 11.7}, "HSE06 against r²SCAN": {"on_each_member's_sign": {"agree": 11, "disagree": 0, "too_close_to_tell": 3}, "on_each_pair's_order": {"agree": 76, "disagree": 0, "too_close_to_tell": 15}, "mean_difference": 0.0, "mean_absolute_difference_as_percent_of_the_mean_size": 5.9, "mean_absolute_difference_in_changes_between_members_as_percent_of_their_mean_size": 5.4}}}]}